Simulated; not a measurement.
{"film": "amorphous Ga–Zn oxide (Ga:Zn = 1:2)", "defect": "an oxygen vacancy", "method": "Plane-wave PAW DFT in VASP 6.6.1, with the potentials In_d, Ga_d_GW, Zn, O and H, at 450 eV, in a periodic amorphous cell of about 72 metal atoms, made self-consistent at the one k-point (¼, ¼, ¼). Each run begins with a rough one in PBEsol, which in a charged cell gives a BRMIX warning, as it starts from neutral atoms. Every run is a single point at a structure that r²SCAN relaxed in our DFT code, in a cell that a learned potential had quenched. A defect's structure is a minimum from a search about one site. It needn't be the lowest there, nor its charge the stable one. The cell has one defect for about 100 O, and a uniform background cancels any charge. Its O are matched to the perfect film's by the least movement, which also names any vacant site, and a distance from the defect is from the nearest of that site and its H. r²SCAN and LAK are meta-GGAs, and HSE06 is a screened hybrid. A shift is a core electron's binding energy, as XPS sees it, less its element's mean in the perfect cell. An initial-state shift has no hole, and is that of the depth of r²SCAN's 1s level, for the metals too. A shift with the hole comes from the cost in total energy of taking an electron from one atom's O 1s, In 3d, Ga 2p or Zn 2p shell and out of the cell, while the valence electrons relax, without spin, and the atoms and the other core electrons are held. That cost less the 1s level's depth is set against its mean over eight O, or two atoms of that metal, drawn at random from the perfect cell, and the difference is added to the initial-state shift. A defect's cell is aligned with the perfect one on the levels of the half of the atoms that lie furthest from the defect. The atoms described are any hydroxyl's O, the nearest metal to any H on metal and, where electrons are trapped, the nearby metal or pair of metals whose spheres gain most s electrons in r²SCAN. Beside an H, those must also match the metals that hold the electrons in our DFT code. If that leaves no O or no metal, the most changed one is added, which is that within 4 Å whose 1s level the defect moves most, up or down. In, Ga and Zn count as bonded to O within 2.65, 2.35 and 2.5 Å, and to H within 2.45, 2.2 and 2.25, and H to O within 1.3.", "film's_making": "The film is modelled by 7 cubic, periodic and stoichiometric cells of 156 atoms, with no surface and no hydrogen of their own. A learned potential cooled each from a melt, at 30 K/ps from 1,900 to 700 K, at no pressure. Most compositions were cooled more slowly, but those like this one then tend to crystallise. 1 more of this film's cells was dropped for beginning to crystallise. r²SCAN relaxed the cells to zero pressure, though a cube keeps a shear stress of about 1 GPa, and aged them: it put a vacancy (neutral, and +2) or a proton at each O, or a hydride beside each metal atom, relaxed, undid that and relaxed again, and kept any form that was over 0.04 eV lower with no O–O or metal–metal bond. A wider search can still find lower ones. A sputtered or ALD film isn't made so, and its structure may differ.", "known_errors": "An initial-state shift can have the wrong sign beside a defect: in our first 450 or so defects, r²SCAN's hole added 0.4 to 1.0 eV at a hydroxyl, and took 0.3 to 1.0 eV from a metal with trapped electrons, 0.2 ± 0.1 from a hydride's metal and 0.1 ± 0.2 from an O beside a vacancy. Beside a charged defect that was alone, with no free carriers, the shifts would be roughly 0.2 eV higher for each positive charge and lower for each negative one, which can be 100% of them, and that isn't added. The few drawn atoms leave the zero of the shifts with a hole unsure by about 0.04 eV, or 8% of a shift of 0.5 eV. In five defects' cells, a cutoff of 600 eV or four k-points moved r²SCAN's shifts by at most 0.01 eV, or 2% of their mean size. Between gases, such shifts were within about 5% of those of PySCF with all electrons, though each metal had only two or three gases. No larger cell was tried, and no second code has repeated a film.", "lab_check": "Against hydroxyls' measured O 1s shifts in eight crystalline hydroxides and oxyhydroxides, r²SCAN's were 14% (0.16 eV) off on average, mostly too small, which passes our bar of 25%. LAK's and HSE06's were 12% off. In amorphous InGaZnO₄, ZnGa₂O₄ and ZnAl₂O₄, seven separations of O 1s from a metal's line, less the same in that metal's own oxide, were 92% (0.23 eV) off in r²SCAN, which misses that bar, though the sources themselves scatter by 0.1 to 0.3 eV. The shifts of metal–metal bonds in GaSe and InSe had the right sign and were 33% too small, but are too few for a test. No shift at a vacancy or a hydride was checked.", "series": "XPS shifts: oxygen vacancies in amorphous Ga–Zn oxide (Ga:Zn = 1:2)", "cell": {"name": "cell 7, site 122", "atoms_with_no_defect": "Ga24 Zn48 O84", "side_Å": 12.62, "film's_density_g/cm³": 5.14}, "charge": "0", "metals_about_the_vacant_site_in_the_perfect_film": "Ga2Zn2", "atoms_within_4_Å_of_the_defect_or_described_below,_by_their_numbers_in_this_cell,_xyz_in_Å": "the vacant site: 0.00 0.00 0.00; Ga 18: -0.08 0.74 -1.34; Zn 60: 1.46 -0.37 0.31; Ga 11: -0.44 1.02 1.55; O 77: 0.64 -0.58 2.11; O 109: -1.95 0.72 -1.58; O 79: 1.60 -2.13 -0.72; Zn 24: -0.15 -2.88 -0.24; O 150: 0.87 0.00 -2.84; O 147: 0.64 2.38 -1.77; O 94: -2.21 0.95 1.96; O 98: -0.81 2.90 0.82; O 128: 2.81 0.85 1.08; O 82: -2.01 -2.50 -0.45; Ga 13: 1.84 -1.50 -2.52; Zn 43: -2.88 -0.94 -1.82; O 103: 0.44 1.99 2.95; Zn 66: 2.04 0.76 2.93; Zn 59: -0.66 3.57 -1.05; Zn 47: 2.93 2.45 -0.13; Zn 33: 1.10 -2.33 2.83; O 142: 0.16 -3.52 1.55", "about_this_form": ["The perfect film here is a lower form of the cell, to which the search for this defect led, though the drawn atoms are the first form's."], "atoms": [{"line": "O 1s of atom 77", "is": "the most changed O within 4 Å", "neighbours_(and_how_many_O_each_metal_has)": "Zn at 1.95 Å (4 O), Zn at 1.98 Å (3 O), Ga at 2.00 Å (4 O), Zn at 2.10 Å (4 O)", "from_the_defect_Å": 2.28, "in_the_perfect_film": "Zn at 1.93 Å (4 O), Zn at 2.02 Å (4 O), Zn at 2.04 Å (4 O), Ga at 2.11 Å (5 O)", "moved_from_there_Å": 0.35, "initial-state_shift_in_r²SCAN_eV": -0.21, "of_which_the_change_from_the_perfect_film_eV": 0.18, "shift_with_the_hole_eV": {"r²SCAN": -0.49, "LAK": -0.5, "HSE06": -0.52}}, {"line": "Ga 2p of atom 18", "is": "a metal with a share of the trapped electrons", "neighbours": "O at 1.84, 1.88 and 1.92 Å; nearest metal Zn at 2.53 Å", "from_the_defect_Å": 1.54, "in_the_perfect_film": "O at 1.81, 1.83, 1.86 and 1.88 Å; nearest metal Zn at 2.85 Å", "moved_from_there_Å": 0.43, "s_electrons_gained_in_r²SCAN": 0.07, "initial-state_shift_in_r²SCAN_eV": -0.06, "of_which_the_change_from_the_perfect_film_eV": 0.09, "shift_with_the_hole_eV": {"r²SCAN": -0.6, "LAK": -0.62, "HSE06": -0.66}}], "other_atoms_within_4_Å": {"columns": "the atom (and its neighbours), its distance from the defect in Å, its initial-state shift in r²SCAN, and the change in that from the perfect film, in eV", "rows": ["Zn 60 (3 O, was 4 O) 1.54 0.89 0.22", "Ga 11 (4 O, was 5 O) 1.90 0.37 0.17", "O 109 (Ga2Zn) 2.61 -0.03 -0.14", "O 79 (GaZn3) 2.76 1.00 0.00", "Zn 24 (4 O) 2.90 0.44 0.06", "O 150 (Ga2Zn) 2.97 -0.06 -0.12", "O 147 (GaZn2) 3.04 -0.87 -0.18", "O 94 (GaZn2) 3.10 -0.45 0.06", "O 98 (Ga2Zn2) 3.12 0.02 0.02", "O 128 (Zn4) 3.13 -0.04 -0.15", "O 82 (GaZn3) 3.24 -0.01 0.02", "Ga 13 (4 O) 3.46 0.12 -0.06", "Zn 43 (4 O) 3.53 0.01 -0.06", "O 103 (Ga2Zn) 3.59 -0.02 0.04", "Zn 66 (4 O) 3.65 -0.03 -0.28", "Zn 59 (4 O) 3.78 -0.34 -0.03", "Zn 47 (4 O) 3.82 0.00 -0.12", "Zn 33 (4 O) 3.83 0.17 0.10", "O 142 (Zn4) 3.85 0.07 0.01"]}, "initial-state_shifts_in_r²SCAN_of_the_cell's_83_O": {"mean_change_from_the_perfect_film_of_the_11_within_4_Å_eV": -0.02, "greatest_eV": {"here": 1.0, "at_the_same_sites_in_the_perfect_film": 1.0}, "number_over_+0.8_eV": {"here": 1, "at_the_same_sites_in_the_perfect_film": 1}}, "mean_seconds_for_one_hole_on_16_vCPUs,_with_the_last_two_starting_from_r²SCAN's_orbitals": {"the start in PBEsol": 202, "r²SCAN": 269, "LAK": 296, "HSE06": 2182}, "run_times": ["r²SCAN ground state, with core levels and field gradients, in VASP, 2 runs (155 to 156 atoms): 371 to 396 s each on 16 vCPUs (AMD EPYC).", "single points with a core hole in r²SCAN, then LAK, then HSE06, in VASP, 2 runs (155 atoms): 2,464 to 3,436 s each on 16 vCPUs (AMD EPYC).", "LAK ground state, with core levels and field gradients, in VASP (155 atoms): 422 s on 16 vCPUs (Intel Xeon).", "HSE06 ground state, with core levels and field gradients, in VASP (155 atoms): 2,428 s on 16 vCPUs (AMD EPYC)."]}